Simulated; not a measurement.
{"formula": "RbCON4H", "space_group": "P-1", "property": "orbital make-up of the electronic states", "method": {"name": "r²SCAN, with Löwdin's projections of the states", "program": "our DFT code", "known_error": "In our tests on 61 crystals, our DFT code and VASP agreed within 0.05 eV on a centre and 1 point on a share nine times in ten, but another choice of orbitals often changes a share by 10 to 60% of itself, and typically moves a centre by 0.1 eV, or by 0.3 for an early metal's d and 0.7 for a metal's p."}, "notes": ["Our DFT code projects the states on free atoms' orbitals, made orthogonal by Löwdin's method, and our own script averages over energy, so counts and shares are approximate.", "A shell's centre is the mean energy of the middle 80% of its filled states, over all its element's atoms, and its marks are the means around their 10% and 90% points. Its count includes its share of the bonds, so a formally empty shell has one too.", "Energies are from the valence-band top, and states are counted down to −12 eV, or −17 for Rb 4p. A shell may have gaps between its marks, so its centre is a mean and needn't be a level. Weight in a distant band can pull a mark far out, and the centre too.", "The shares of the highest filled and the lowest empty state are means over any states that are degenerate with them. Those within 0.3 eV can differ, since a flatter band nearby can outweigh that state.", "The rest of the states lies in shells that aren't named, such as most elements' outer s, or in no orbital, as between the atoms. Most metals' empty p shells aren't projected on, so their neighbours' counts and shares take in part of that weight.", "These states are calculated without spin–orbit coupling, which would split Rb 4p.", "The remaining notes are on the crystal's structure and ground state.", "The gap in r²SCAN is typically 20 to 30% too narrow, by our tests."], "caution": "Some of these results are doubtful; see the notes after them.", "values": {"filled_shells": {"Rb 4p": {"electrons_per_atom": 6.0, "centre_eV": -9.28, "lower_mark_eV": -9.5, "upper_mark_eV": -9.1}, "C 2p": {"electrons_per_atom": 1.9, "centre_eV": -6.45, "lower_mark_eV": -11.2, "upper_mark_eV": -2.7}, "O 2p": {"electrons_per_atom": 4.8, "centre_eV": -2.91, "lower_mark_eV": -6.2, "upper_mark_eV": -0.3}, "N 2p": {"electrons_per_atom": 3.4, "centre_eV": -4.72, "lower_mark_eV": -10.8, "upper_mark_eV": -0.8}, "H 1s": {"electrons_per_atom": 0.5, "centre_eV": -8.96, "lower_mark_eV": -11.4, "upper_mark_eV": -5.0}}, "shares_within_0.3_eV_of_the_valence_band_top_percent": {"N 2p": 58, "O 2p": 37, "C 2p": 4, "the rest": 2}, "shares_within_0.3_eV_of_the_conduction_band_bottom_percent": {"N 2p": 92, "C 2p": 1, "the rest": 7}, "shares_of_the_highest_filled_state_percent": {"N 2p": 59, "O 2p": 35, "C 2p": 4, "the rest": 2}, "shares_of_the_lowest_empty_state_percent": {"N 2p": 89, "the rest": 11}}, "structure": {"cell": {"a": 4.915, "b": 7.229, "c": 7.417, "alpha": 64.48, "beta": 72.08, "gamma": 89.65}, "sites": [["Rb", "2i", 0.1151, 0.4226, 0.2714], ["C", "2i", 0.3817, 0.9154, 0.7825], ["O", "2i", 0.3362, 0.7252, 0.8359], ["N", "2i", 0.1853, 0.0505, 0.7544], ["N", "2i", 0.3093, 0.2421, 0.6971], ["N", "2i", 0.37, 0.9677, 0.2603], ["N", "2i", 0.4257, 0.7722, 0.3104], ["H", "2i", -0.0289, 0.0243, 0.7644]], "relaxed_in": "r²SCAN", "starting_structure": "a measured one from the Crystallography Open Database"}, "ground_state": {"method": "r²SCAN", "program": "our DFT code", "energy_above_hull_meV_per_atom": 208, "magnetic_order": "none"}, "notes_on_the_results": {"notes": ["What a shell has below the lowest energy that is counted, as in the 2s bands of N, O and F, is left out, so its count can be short. That limit may run through a band here, so the marks and centres of C 2p, N 2p and H 1s may depend on it.", "The highest energy at which Rb 4p holds most of the states is −9.10 eV, and the next band begins 0.60 eV above that."]}, "run_times": {"this_property": ["Our DFT code, r²SCAN single point with density of states (16 atoms, 96 k-points, 972-point k-mesh for the density of states): 35 s on 16 vCPUs (AMD EPYC)."]}}